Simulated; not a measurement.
{"formula": "Ba2Mn(PO4)2", "space_group": "P2_1/c", "property": "magnetic ground state among collinear orders", "method": {"name": "r²SCAN+U (U = 1.7 eV on Mn)", "program": "dft", "known_error": "On oxides and halides with a U in our tests, it told rightly whether a magnet has a net moment or is an antiferromagnet in 158 of 184, missed measured ordered moments by 0.3 μB on average, and gave an order to 10 of 11 that really have none. Its competing phases and elements may have used one too. Put on one zero, their energies agreed within 0.13 meV per atom in nine of ten, but about one magnetic run in fifty ended in another state."}, "notes": ["The moments are spins alone, and a site's is that within a sphere whose radius is about 0.4 of its atom's shortest bond.", "In our tests on oxides of divalent Mn or Ni, the gap in r²SCAN with a U was mostly too narrow, by up to 1.8 eV."], "caution": "Some of these results are doubtful; see the notes after them.", "structure": {"cell": {"a": 5.32, "b": 9.019, "c": 17.102, "beta": 107.84}, "sites": [["Ba", "4e", 0.0336, 0.1571, 0.2705], ["Ba", "4e", 0.1841, 0.7027, 0.9793], ["Mn", "4e", 0.4036, 0.017, 0.1364], ["P", "4e", 0.1828, 0.0951, 0.9219], ["P", "4e", 0.426, 0.1051, 0.6627], ["O", "4e", 0.1011, 0.6505, 0.6228], ["O", "4e", 0.216, 0.5604, 0.3878], ["O", "4e", 0.2281, 0.0964, 0.0142], ["O", "4e", 0.2611, 0.0339, 0.5811], ["O", "4e", 0.2797, 0.6145, 0.833], ["O", "4e", 0.313, 0.2384, 0.1692], ["O", "4e", 0.3819, 0.197, 0.8987], ["O", "4e", 0.4009, 0.0102, 0.7356]], "relaxed_in": "r²SCAN+U (U = 1.7 eV on Mn)", "starting_structure": "a measured one from the Crystallography Open Database"}, "values": {"magnetic_order": "antiferromagnetic", "kind_of_order_is_decided_in_this_method": true, "net_moment_μB_per_formula_unit": 0.0, "site_moments_μB": {"Mn": [4.23, -4.23]}, "list_of_orders": [{"order": "the ground state's order (spins opposed in none of the Mn–Mn pairs at 5.08 Å, all at 5.29 Å and all at 5.83 Å)", "energy_meV_per_magnetic_atom": -2.9}, {"order": "spins opposed in none of the Mn–Mn pairs at 5.08 Å, all at 5.29 Å and half at 5.83 Å", "energy_meV_per_magnetic_atom": -2.8}, {"order": "spins opposed in all of the Mn–Mn pairs at 5.08 Å, none at 5.29 Å and all at 5.83 Å", "energy_meV_per_magnetic_atom": -2.7}, {"order": "spins opposed in none of the Mn–Mn pairs at 5.08 Å, all at 5.29 Å and none at 5.83 Å", "energy_meV_per_magnetic_atom": -2.6}, {"order": "parallel spins", "energy_meV_per_magnetic_atom": 0}]}, "ground_state": {"method": "r²SCAN+U", "program": "dft", "energy_above_hull_meV_per_atom": 0}, "notes_on_the_results": {"notes": ["By their coarse meshes of k-points, the list's energies can be several meV off.", "Spins are parallel out to 5.08 Å, and opposed in all of the Mn–Mn pairs at 5.29 Å and in all at 5.32 Å. The spins form (102) layers 1.3 to 2.5 Å apart, two up and two down.", "This is the lowest state found from 13 collinear starts. The list's distances and energies, per Mn, are from rougher runs with fewer k-points, on the structure relaxed from parallel spins. With the full k-points, and relaxed only where that promised a gain, this state lies 2.9 meV per Mn below parallel spins. Relaxing this order promised next to no gain, so its structure is the one to which the parallel start relaxed. The list leaves out further states, from −2.5 up."]}}